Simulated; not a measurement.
{"formula": "Hf2PtZn", "space_group": "P4/mmm", "property": "Bader charges", "method": {"name": "r²SCAN, with Bader's analysis of the density", "program": "our DFT code", "known_error": "In our tests on over 100 crystals, our DFT code's and VASP's mean charges of an element differed by 0.01 e in the median, and by about 0.3 e at most, in perchlorates, where our DFT code's match a calculation with all the electrons."}, "notes": ["A Bader charge is not an oxidation state: in a salt it's usually smaller, and in an alloy it also counts how the atoms share the space.", "Our own script averages the atoms' charges, and gives any maximum of the density on a bond between two like atoms of a non-metal or metalloid to those atoms.", "Electrons between the atoms, as in an electride, count as an atom's unless the density has a maximum there.", "The values leave out spin–orbit coupling."], "values": {"mean_charges_e": {"Hf": 1.45, "Pt": -1.94, "Zn": -0.97}, "mean_basin_volumes_Å3": {"Hf": 14.7, "Pt": 24.0, "Zn": 18.3}}, "structure": {"cell": {"a": 3.364, "c": 6.329}, "sites": [["Hf", "2g", 0, 0, 0.2493], ["Pt", "1c", 0.5, 0.5, 0], ["Zn", "1d", 0.5, 0.5, 0.5]], "relaxed_in": "r²SCAN", "starting_structure": "a calculated one from the Alexandria database"}, "ground_state": {"method": "r²SCAN", "program": "our DFT code", "energy_above_hull_meV_per_atom": 109, "magnetic_order": "none"}, "run_times": {"this_property": ["Our DFT code, r²SCAN single point with Bader charges (4 atoms, 2,800 k-points): 34 s on 4 vCPUs (Intel Xeon)."]}}